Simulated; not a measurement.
{"formula": "Ba(OH)F", "space_group": "Pmn2_1", "property": "relaxed structure and formation energy", "method": {"name": "r²SCAN", "program": "dft", "known_error": "On oxides and halides in our tests, it missed measured formation enthalpies by 0.07 eV per atom and volumes by 1% on average. Its competing phases and elements may have used any of our builds. Put on one zero, their energies agreed within 0.13 meV per atom in nine of ten, but about one magnetic run in fifty ended in another state."}, "notes": ["A learned potential took the relaxation's first steps, and DFT finished it. No distortion of lower symmetry was looked for, except any that an order of spins or orbitals brings, so the crystal may be unstable against one.", "The hull is built from a list of measured and predicted phases of these elements, in the same method. Most of those were relaxed by a learned potential and then loosely by DFT, which in a few left the potential's cell as it was.", "The formation energy leaves out zero-point energy, which matters with so much hydrogen.", "The formation energy is relative to bcc Ba, O₂ molecules, H₂ molecules and F₂ molecules.", "Our list of phases has no other structure of this formula, so none was compared.", "The gap in r²SCAN is typically 20 to 30% too narrow, by our tests."], "values": {"formation_energy_eV_per_atom": -2.72, "energy_above_hull_meV_per_atom": 60, "cohesive_energy_eV_per_atom": 4.74, "band_gap_eV": 4.97, "gap_is_direct": false, "least_direct_gap_eV": 5.1, "density_g_per_cm3": 4.12, "volume_Å3_per_atom": 17.48, "magnetic_order": "none", "dimensions_of_bonding": 3, "is_polar": true, "nearest_neighbours_Å": {"O–H": 0.97, "H–F": 1.89, "Ba–F": 2.64}, "neighbours": {"Ba": "3 F at 2.64 Å and 3 O (1 at 2.68 and 2 at 2.69 Å) [BaF₃O₃ octahedron, angles 77 to 104°]", "O": "1 H at 0.97 Å and 3 Ba (1 at 2.68 and 2 at 2.69 Å)", "H": "1 O at 0.97 Å, facing 1 F at 1.89 Å (O–H···F 178°)", "F": "1 H at 1.89 Å (bonded to another atom) and 3 Ba at 2.64 Å"}, "lowest_mixture_of_other_formulas": [{"formula": "Ba(OH)2", "space_group": "P2_1/c", "share_of_atoms": 0.625, "formation_energy_eV_per_atom": -1.939, "structure_is_from": "the Materials Project"}, {"formula": "BaF2", "space_group": "Fm-3m", "share_of_atoms": 0.375, "formation_energy_eV_per_atom": -4.183, "structure_is_from": "the Materials Project"}], "energy_above_that_mixture_meV_per_atom": 60}, "structure": {"cell": {"a": 4.163, "b": 6.197, "c": 5.419}, "sites": [["Ba", "2a", 0, 0.2475, 0], ["O", "2a", 0, 0.8551, 0.2094], ["H", "2a", 0, 0.7709, 0.0585], ["F", "2a", 0, 0.6171, 0.7575]], "relaxed_in": "r²SCAN", "before_relaxation": {"source": "a calculated one, made by putting other elements into a structure from the Materials Project or the Crystallography Open Database and relaxing it with the learned potential PET-OMat", "space_group": "Pmn2_1", "cell": {"a": 4.189, "b": 6.388, "c": 5.442}, "sites": [["Ba", "2a", 0, 0.246, 0], ["O", "2a", 0, 0.8621, 0.2108], ["H", "2a", 0, 0.7758, 0.0612], ["F", "2a", 0, 0.6154, 0.7655]]}}, "notes_on_the_results": {"notes": ["Through its 3 O and 3 F, Ba shares edges with 2 Ba, and corners with 8 Ba (Ba–O/F–Ba 118 to 123°).", "No moments survive from a start with parallel spins.", "The band gap is indirect, from the zone-boundary point k = (0.5, 0, 0.5) to Γ. The least direct gap lies at Γ. Here k is in the reciprocal axes of the conventional cell."]}, "run_times": {"relaxation_and_ground_state": ["r²SCAN single point, 2 runs (8 atoms): 7 s (72 k-points, spin-polarised) and 15 s (280 k-points) on 4 vCPUs (Intel Xeon).", "r²SCAN relaxation (8 atoms, 72 k-points, 5 steps): 12 s on 4 vCPUs (Intel Xeon).", "r²SCAN single point with band energies, 2 runs (8 atoms, 72 k-points): 10 s (bands at 15 k-points) and 14 s (bands at 112 k-points) on 4 vCPUs (Intel Xeon).", "Together these used 3.9 vCPU-minutes."]}}